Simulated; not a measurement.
{"formula": "Cs3VS4", "space_group": "Pnma", "property": "Bader charges", "method": {"name": "r²SCAN+rVV10, with Bader's analysis of the density", "program": "our DFT code", "known_error": "In our tests on over 100 crystals, our DFT code's and VASP's mean charges of an element differed by 0.01 e in the median, and by about 0.3 e at most, in perchlorates, where our DFT code's match a calculation with all the electrons."}, "notes": ["A Bader charge is not an oxidation state: in a salt it's usually smaller, and in an alloy it also counts how the atoms share the space.", "Our own script averages the atoms' charges, and gives any maximum of the density on a bond between two like atoms of a non-metal or metalloid to those atoms.", "The remaining notes are on the crystal's structure and ground state.", "The gap in r²SCAN+rVV10 is typically 20 to 30% too narrow, by our tests."], "values": {"mean_charges_e": {"Cs": 0.81, "V": 1.62, "S": -1.01}, "mean_basin_volumes_Å3": {"Cs": 37.8, "V": 9.7, "S": 36.2}}, "structure": {"cell": {"a": 9.702, "b": 11.416, "c": 9.687}, "sites": [["Cs", "4c", 0.1523, 0.25, 0.0913], ["Cs", "8d", 0.0425, 0.5387, 0.2926], ["V", "4c", 0.2231, 0.25, 0.5193], ["S", "4c", 0.0167, 0.25, 0.4362], ["S", "4c", 0.2122, 0.25, 0.7404], ["S", "8d", 0.1716, 0.5943, 0.9537]], "relaxed_in": "r²SCAN+rVV10", "starting_structure": "a measured one from the Crystallography Open Database"}, "ground_state": {"method": "r²SCAN+rVV10", "program": "our DFT code", "energy_above_hull_meV_per_atom": 0, "magnetic_order": "none"}, "run_times": {"this_property": ["Our DFT code, r²SCAN+rVV10 single point with Bader charges (32 atoms, 36 k-points): 28 s on 16 vCPUs (AMD EPYC)."]}}